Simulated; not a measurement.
{"formula": "Li2CrTiO4", "space_group": "Pnma", "property": "electric field gradients and quadrupole couplings", "method": {"name": "r²SCAN+U (U = 1 eV on Cr and 1.4 eV on Ti)", "program": "dft", "known_error": "In our tests on 74 crystals, none a known magnet or with a U, 83 quadrupole couplings lay typically 10% from the measured ones, but small ones can be far off, and in four salts with nearly degenerate d orbitals Fe's Mössbauer splittings were mostly 1.6 to 3 times too large."}, "notes": ["The gradients are for atoms at rest. Vzz is the tensor's principal value of largest size. A coupling is the size of eQVzz/h, for the isotope's tabulated quadrupole moment Q (Stone, IAEA, INDC(NDS)-0833, 2021). A site's number counts its element's sites in the structure's order.", "The gradients are those of the magnetic state, whose order, uneven filling of the orbitals or slight distortion can give a site a gradient or an asymmetry that the structure's symmetry forbids. Where it makes a site's atoms differ, the largest is given. An NQR line leaves out the hyperfine field of that order, which would split it.", "The remaining notes are on the crystal's structure and ground state.", "In our tests on oxides, the gap in r²SCAN with a U missed measured ones by 0.5 eV on average, and was about as often too wide as too narrow.", "r²SCAN+U can choose the wrong magnetic order, or give one to a crystal that really has none.", "With a U, an order of the d orbitals can distort a crystal far more than it really does."], "caution": "The crystal's structure or ground state is in some doubt; see the notes after the results.", "structure": {"cell": {"a": 5.882, "b": 5.93, "c": 8.338}, "sites": [["Li", "4a", 0, 0, 0], ["Li", "4c", 0.2469, 0.25, 0.2436], ["Cr", "4c", 0.2515, 0.25, 0.7549], ["Ti", "4b", 0, 0, 0.5], ["O", "4c", 0.231, 0.25, 0.5103], ["O", "4c", 0.2561, 0.25, 0.9928], ["O", "8d", 0.0016, 0.0194, 0.7472]], "relaxed_in": "r²SCAN+U (U = 1 eV on Cr and 1.4 eV on Ti)", "starting_structure": "a calculated one from the Materials Project"}, "values": {"sites": {"Li1": {"Vzz_1e21_V_per_m2": 0.076, "asymmetry": 0.33, "isotope": "7Li", "quadrupole_coupling_size_MHz": 0.073, "highest_NQR_line_MHz": 0.037}, "Li2": {"Vzz_1e21_V_per_m2": -0.057, "asymmetry": 0.57, "isotope": "7Li", "quadrupole_coupling_size_MHz": 0.055, "highest_NQR_line_MHz": 0.029}, "Cr": {"Vzz_1e21_V_per_m2": -0.82, "asymmetry": 0.15, "isotope": "53Cr", "quadrupole_coupling_size_MHz": 2.97, "highest_NQR_line_MHz": 1.49}, "Ti": {"Vzz_1e21_V_per_m2": 5.8, "asymmetry": 0.23, "Vzz_axis": "at 25° to its shortest bond (to O)", "isotope": "49Ti", "quadrupole_coupling_size_MHz": 34.6, "highest_NQR_line_MHz": 7.38}, "O1": {"Vzz_1e21_V_per_m2": 2.93, "asymmetry": 0.17, "isotope": "17O", "quadrupole_coupling_size_MHz": 1.81, "highest_NQR_line_MHz": 0.541}, "O2": {"Vzz_1e21_V_per_m2": 1.77, "asymmetry": 0.04, "isotope": "17O", "quadrupole_coupling_size_MHz": 1.09, "highest_NQR_line_MHz": 0.328}, "O3": {"Vzz_1e21_V_per_m2": -2.72, "asymmetry": 0.43, "isotope": "17O", "quadrupole_coupling_size_MHz": 1.69, "highest_NQR_line_MHz": 0.489}}}, "ground_state": {"method": "r²SCAN+U", "program": "dft", "energy_above_hull_meV_per_atom": 37, "magnetic_order": "ferrimagnetic"}, "notes_on_the_results": {"notes": ["The remaining notes are on the crystal's structure and ground state.", "The crystal's relaxation began in space group Imma with 16 atoms in the primitive cell, and didn't keep that symmetry.", "The lowest calculated mixture of competing phases rests on the fitted energy of Cr, with which that metal's compounds are usually off by 0.1 eV for each of its atoms, and seldom by over 0.3. Alloys and other metal-rich compounds of Cr are left out in r²SCAN+U, and one of them might lower the mixture.", "In rougher runs, whose k-points may differ, another magnetic order lies only 1.9 meV per Cr or Ti atom above the one that is given, and has a gap in r²SCAN+U that is about 0.5 eV wider.", "The electrons with a U may settle in several states, and this is the lowest that a search found in this cell."]}, "run_times": {"this_property": ["r²SCAN+U single point with electric field gradients (64 atoms, 96 k-points, spin-polarised): 67 s on 16 vCPUs (AMD EPYC)."]}}